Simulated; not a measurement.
{"guest": "Ni", "face": "MnP-type RhSi(011)", "about": "Ni in place of Rh, from the face inwards. That bears on whether it gathers at the face of a growing film of RhSi, or is buried in it. The face was cut from the crystal with a = 5.57, b = 3.11, c = 6.39 Å, with Si outermost.", "method": "Plane-wave PAW DFT in VASP 6.6.1, with its usual datasets at 450 eV. rev-vdW-DF2 made the structures, from the proposals of the learned potential PET-MAD. RPBE, BEEF-vdW and r²SCAN+rVV10 are single points on those, with all lengths scaled to each one's own lattice. The face is an ideal one, in a small cell with no other defect, and energies are electronic unless they say otherwise. The slab is Rh32Si32, 9.8 Å thick with its lowest 20 atoms held, in a cell of 0.79 nm² by 23.6 Å. Its k-mesh is 3×3 for structures and 4×4 shifted for energies, which are extrapolated from a Gaussian smearing of 0.2 eV, and have a dipole correction. The slab's runs have no spin, and each state was tested for a magnet from one start in rev-vdW-DF2. Against rev-vdW-DF2's, lengths are +0.8% in RPBE, +0.5% in BEEF-vdW, -0.5% in r²SCAN+rVV10. The guest is counted from ferromagnetic solid Ni, and the atom that it replaces from solid Rh, which needn't be in equilibrium with this compound.", "search": "One Rh atom was replaced in each of 3 of its planes. At each site, PET-MAD relaxed 32 starts up to 1.5 Å off the site, and DFT the lowest one or two that stayed within 2.4 Å of it and left the other atoms on theirs. Any structure in which whole planes of the film had slid was set aside, even if lower, since these values are for the unfaulted film. The guest may be lower between the atoms, on top of the face, or where a neighbour has filled the site, none of which is sought here, and nor is any barrier.", "known_errors": ["Our check against measurements, mostly quoted ones, had only lone atoms in pure metals, with no halogen and only two on a lattice site. It added the interstitials' zero-point energies. For the deepest H's energy against the enthalpy of solution in the bulk, in 14 cases (H), rev-vdW-DF2 was off by a mean 0.11 eV (24% of their mean size), and by 21% in the changes between them, which met our mark. The first figure is 42% in RPBE, 52% in BEEF-vdW and 23% in r²SCAN+rVV10. For the face's state against the deepest, beside the enthalpy of segregation, in 15 cases (C, S, Si and H), rev-vdW-DF2 was off by a mean 0.29 eV (23% of their mean size), and by 56% in the changes between them, which missed our mark. The first figure is 25% in RPBE, 25% in BEEF-vdW and 30% in r²SCAN+rVV10. Those on a lattice site were off by 0.70 eV (50%) and 0.75 eV (79%), against measurements that we had marked beforehand as weak.", "In random samples, the differences between a case's states and tops moved by a mean 0.01 eV (1% of their mean size) and at most 0.10 eV, in 174 cases, with two more k-points each way in rev-vdW-DF2. Lone atoms' formation energies then moved by a mean 0.01 eV (1% of their mean size) and at most 0.14 eV, in 171 cases. The Bader charges' grid wasn't tested.", "Our DFT code, a second code with its own datasets, differed on the energies between states and tops by a mean 0.02 eV (1% of their mean size) and at most 0.14 eV, in 122 cases, and in r²SCAN+rVV10 by a mean 0.02 eV (1% of their mean size) and at most 0.15 eV, in 122 cases. It didn't repeat the formation energies.", "On lattice sites, a larger slab moved those differences in rev-vdW-DF2 by a mean 0.11 eV (13% of their mean size) and at most 0.53 eV, in 18 cases, and the formation energies by a mean 0.09 eV (5% of their mean size) and at most 0.59 eV, in 20 cases.", "Between the atoms, a larger slab moved those differences in rev-vdW-DF2 by a mean 0.08 eV (4% of their mean size) and at most 0.37 eV, in 9 cases, and the formation energies by a mean 0.05 eV (4% of their mean size) and at most 0.20 eV, in 9 cases.", "With three times the starts, on the same potential, 1 of 119 states and 1 of 15 tops were new or over 0.05 eV lower."], "sites": [{"site_under_the_outermost_atoms_Å": 0.5, "the_guest_lies": "in the site", "formation_energy_eV": {"rev-vdW-DF2": 0.45, "RPBE": 0.53, "BEEF-vdW": 0.5, "r²SCAN+rVV10": 0.56, "range": "0.11 eV, 22% of their mean size", "signs": "agree"}, "energy_over_that_at_3.3_Å_eV": {"rev-vdW-DF2": -0.15, "RPBE": -0.1, "BEEF-vdW": -0.13, "r²SCAN+rVV10": -0.15, "range": "0.05 eV, 38% of their mean size", "signs": "agree"}, "in_rev-vdW-DF2": {"move_off_the_site_Å": 0.11, "height_over_the_clean_face's_outermost_atoms_Å": -0.63, "nearest_neighbours_Å": {"Si": [2.3, 2.35, 2.36, 2.36, 2.42], "Rh": [2.72]}, "bader_charge_e": -0.33, "largest_move_of_a_film_atom_Å": 0.06, "it_and_its_neighbours_Å": "Ni 0.00 0.00 -0.63; Si -0.19 -1.19 -2.59; Si -0.15 2.23 -1.37; Si -2.23 -0.46 -0.02; Si 0.97 -2.07 -0.04; Si 2.26 -0.41 -1.38; Rh -1.21 -2.43 -0.80"}}, {"site_under_the_outermost_atoms_Å": 0.8, "the_guest_lies": "in the site", "formation_energy_eV": {"rev-vdW-DF2": 0.49, "RPBE": 0.55, "BEEF-vdW": 0.53, "r²SCAN+rVV10": 0.61, "range": "0.12 eV, 22% of their mean size", "signs": "agree"}, "energy_over_that_at_3.3_Å_eV": {"rev-vdW-DF2": -0.1, "RPBE": -0.08, "BEEF-vdW": -0.1, "r²SCAN+rVV10": -0.1, "range": "0.02 eV, of values near zero", "signs": "agree"}, "in_rev-vdW-DF2": {"move_off_the_site_Å": 0.05, "height_over_the_clean_face's_outermost_atoms_Å": -0.82, "nearest_neighbours_Å": {"Si": [2.35, 2.36, 2.38, 2.39, 2.44], "Rh": [2.74]}, "bader_charge_e": -0.24, "largest_move_of_a_film_atom_Å": 0.09, "it_and_its_neighbours_Å": "Ni 0.00 0.00 -0.82; Si 2.24 0.46 -1.36; Si -2.17 0.51 -0.04; Si -0.87 2.14 -1.39; Si 0.16 -2.26 -0.04; Si -1.02 -1.35 -2.58; Rh -2.07 -1.77 -0.53"}}, {"site_under_the_outermost_atoms_Å": 3.3, "the_guest_lies": "in the site", "formation_energy_eV": {"rev-vdW-DF2": 0.59, "RPBE": 0.63, "BEEF-vdW": 0.64, "r²SCAN+rVV10": 0.71, "range": "0.12 eV, 19% of their mean size", "signs": "agree"}, "in_rev-vdW-DF2": {"move_off_the_site_Å": 0.05, "height_over_the_clean_face's_outermost_atoms_Å": -3.31, "nearest_neighbours_Å": {"Si": [2.35, 2.4, 2.42, 2.42, 2.48, 2.55], "Rh": [2.79, 2.79]}, "bader_charge_e": -0.25, "largest_move_of_a_film_atom_Å": 0.09, "it_and_its_neighbours_Å": "Ni 0.00 0.00 -3.31; Si 1.15 0.41 -5.32; Si 2.23 -0.42 -2.54; Si -0.10 2.30 -2.57; Si 0.96 -2.03 -4.22; Si -2.26 -0.41 -4.24; Si -1.05 -1.31 -1.38; Rh -1.29 -2.47 -3.52; Rh 2.09 1.84 -3.52"}}], "run_times": ["rev-vdW-DF2 single points on a crystal at several volumes in VASP, 3 runs (1 to 8 atoms): 356 to 872 s each on 16 vCPUs (AMD EPYC).", "RPBE single points on a crystal at several volumes in VASP, 3 runs (1 to 8 atoms): 28 to 295 s each on 16 vCPUs (AMD EPYC, Intel Xeon).", "BEEF-vdW single points on a crystal at several volumes in VASP, 3 runs (1 to 8 atoms): 242 to 846 s each on 16 vCPUs (AMD EPYC, Intel Xeon).", "r²SCAN+rVV10 single points on a crystal at several volumes in VASP, 3 runs (1 to 8 atoms): 82 to 819 s each on 16 vCPUs (AMD EPYC).", "a search with the learned potential PET-MAD, 4 runs (64 atoms): 37 to 45 s each on 16 vCPUs (AMD EPYC, Intel Xeon).", "rev-vdW-DF2 relaxation of a slab in VASP, with the learned potential PET-MAD choosing the steps, 5 runs (64 atoms): 818 to 1,186 s each on 16 vCPUs (AMD EPYC, Intel Xeon).", "rev-vdW-DF2 single point on a slab in VASP, with Bader's charges by critic2, 4 runs (64 atoms): 720 to 889 s each on 16 vCPUs (AMD EPYC).", "RPBE, BEEF-vdW and r²SCAN+rVV10 single points on a slab in VASP, 4 runs (64 atoms): 2,163 to 3,593 s each on 16 vCPUs (AMD EPYC, Intel Xeon).", "rev-vdW-DF2 test for spin in VASP, 4 runs (64 atoms): 1,634 to 4,301 s each on 16 vCPUs (AMD EPYC, Intel Xeon)."]}